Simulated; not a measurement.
{"formula": "Sr2TiF7", "space_group": "P2_1/c", "property": "effective masses", "method": {"name": "r²SCAN+U without spin–orbit coupling or phonons, as the bare bands' conductivity masses, averaged over each edge's carriers at 300 K", "program": "The DFT code and BoltzTraP2 26.3.1"}, "notes": ["A carrier's mass is the harmonic mean over directions.", "The distance to the next band is the least at one k-point, among the states within 0.1 eV of the edge.", "A density-of-states mass is that of one band with both spins which would hold as many carriers.", "The moments are held in their order, which a real crystal may have lost at 300 K. Another order, even of nearly the same energy, can halve or double a heavy mass.", "Values are capped at 50 mₑ. A heavier mass is only rough, and the interpolation's noise can make it far too light.", "These masses can depend strongly on the U, and with the same U two codes differed by a quarter in one of our tests. Real carriers in such a crystal may hop as small polarons, which are left out.", "The remaining notes are on the crystal's structure and ground state.", "In our tests on five chlorides and bromides, the gap in r²SCAN with a U was up to 1.5 eV too narrow. We have tested no fluoride, whose gap may be several eV too narrow.", "r²SCAN+U can choose the wrong magnetic order, or give one to a crystal that really has none.", "A U can give moments to a compound with one d electron that really has none, as it does the metal SrVO₃, and VO₂, whose ions really pair."], "caution": "Some of these results are doubtful; see the notes after them.", "values": {"electron_mass_mₑ": "over 50", "electron_masses_by_direction_mₑ": {"at 12° from a": 48, "at 12° from the normal to the ab plane": "over 50", "along b": "over 50"}, "electron_density_of_states_mass_mₑ": 20, "effective_density_of_conduction_states_at_300_K_per_cm3": 2.2e+21, "conduction_bottom_at": "Γ", "distance_to_the_next_conduction_band_of_its_spin_eV": 0.0, "distance_to_the_conduction_bottom_of_the_other_spin_eV": 0.73, "hole_mass_mₑ": "over 50", "hole_masses_by_direction_mₑ": {"at 5° from the normal to the bc plane": "over 50", "along b": "over 50", "at 5° from c": "over 50"}, "hole_density_of_states_mass_mₑ": 19, "effective_density_of_valence_states_at_300_K_per_cm3": 2e+21, "valence_top_at": "Γ", "distance_to_the_next_valence_band_of_its_spin_eV": 0.0, "distance_to_the_valence_top_of_the_other_spin_eV": "over 3"}, "structure": {"cell": {"a": 5.4, "b": 12.13, "c": 8.18, "beta": 90.2}, "sites": [["Sr", "4e", 0.235, 0.0613, 0.3233], ["Sr", "4e", 0.2362, 0.721, 0.4464], ["Ti", "4e", 0.2818, 0.1245, 0.7865], ["F", "4e", 0.016, 0.2462, 0.305], ["F", "4e", 0.0171, 0.1042, 0.5932], ["F", "4e", 0.2026, 0.138, 0.023], ["F", "4e", 0.2098, 0.5372, 0.2815], ["F", "4e", 0.3863, 0.573, 0.6247], ["F", "4e", 0.4843, 0.2326, 0.2977], ["F", "4e", 0.4863, 0.1044, 0.5787]], "relaxed_in": "r²SCAN+U (U = 1.4 eV on Ti)", "starting_structure": "a guess, made by putting other elements into another crystal's structure, and relaxing or resizing it with learned potentials"}, "ground_state": {"method": "r²SCAN+U", "program": "dft", "energy_above_hull_meV_per_atom": 0, "magnetic_order": "ferromagnetic", "kind_of_order_is_decided_in_this_method": false}, "notes_on_the_results": {"notes": ["Electrons, whose edge lies at Γ: 48.4 mₑ at 12° from a, 140 at 12° from the normal to the ab plane and 250 along b, with a harmonic mean of 94. Their density-of-states mass, that of one band with both spins which would hold as many carriers as all their valleys do, is 20.0 mₑ. At the edge's own wavevector, the next band of its spin lies 0.02 eV higher. Among the states within 0.1 eV of the edge, that vertical distance falls to zero. The other spin's edge lies about 0.73 eV higher.", "Holes, whose edge lies at Γ: 76 mₑ at 5° from the normal to the bc plane, 160 along b and 410 at 5° from c, with a harmonic mean of 140. Their density-of-states mass, that of one band with both spins which would hold as many carriers as all their valleys do, is 18.7 mₑ. At the edge's own wavevector, the next band of its spin lies 0.03 eV lower. Among the states within 0.1 eV of the edge, that vertical distance falls to zero. The other spin's edge lies about 3.90 eV lower.", "A check of the slopes at some points suggests that the interpolation makes the electrons about 11% too heavy.", "A check of the slopes at some points suggests that the interpolation makes the holes about 11% too heavy.", "The remaining notes are on the crystal's structure and ground state.", "The magnetic order is undecided, since the lowest states are too close to rank with confidence."], "on_the_method": {"known_error": "We have no test on magnets or on bands as narrow as its electrons' and holes', whose masses depend strongly on the functional and the U, and whose real carriers often hop as small polarons."}}, "run_times": {"this_property": ["r²SCAN+U single point with band energies, 5 runs (40 atoms, 84 k-points, spin-polarised): from 40 s (bands at 1 k-point) to 2.9 min (bands at 320 k-points) on 16 vCPUs (AMD EPYC), summing to 8.5 min.", "BoltzTraP2, band interpolation and Boltzmann transport (40 atoms, 8 bands, 38 irreducible k-points): 4 s on 4 vCPUs (AMD EPYC).", "Together these used 2.3 vCPU-hours."]}}